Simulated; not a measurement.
{"formula": "Sc4RhZn2Ga", "space_group": "R-3m", "property": "Bader charges", "method": {"name": "r²SCAN, with Bader's analysis of the density", "program": "our DFT code", "known_error": "In our tests on over 100 crystals, our DFT code's and VASP's mean charges of an element differed by 0.01 e in the median, and by about 0.3 e at most, in perchlorates, where our DFT code's match a calculation with all the electrons."}, "notes": ["Sites are numbered by element in the order of the structure's list, and are given only where an element's atoms differ by 0.05 e or more.", "A Bader charge is not an oxidation state: in a salt it's usually smaller, and in an alloy it also counts how the atoms share the space.", "Our own script averages the atoms' charges, and gives any maximum of the density on a bond between two like atoms of a non-metal or metalloid to those atoms.", "Electrons between the atoms, as in an electride, count as an atom's unless the density has a maximum there."], "values": {"mean_charges_e": {"Sc": 1.48, "Rh": -2.17, "Zn": -1.09, "Ga": -1.58}, "charges_of_unlike_sites_e": {"Sc1": 1.45, "Sc2": 1.51}, "mean_basin_volumes_Å3": {"Sc": 11.6, "Rh": 28.1, "Zn": 21.6, "Ga": 26.1}}, "structure": {"cell": {"a": 4.668, "c": 22.839}, "sites": [["Sc", "6c", 0, 0, 0.1222], ["Sc", "6c", 0, 0, 0.3727], ["Rh", "3a", 0, 0, 0], ["Zn", "6c", 0, 0, 0.2497], ["Ga", "3b", 0, 0, 0.5]], "relaxed_in": "r²SCAN", "starting_structure": "a calculated one from the Alexandria database"}, "ground_state": {"method": "r²SCAN", "program": "our DFT code", "energy_above_hull_meV_per_atom": 5, "magnetic_order": "none"}, "run_times": {"this_property": ["Our DFT code, r²SCAN single point with Bader charges (8 atoms, 784 k-points): 25 s on 4 vCPUs (AMD EPYC)."]}}